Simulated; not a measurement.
{"formula": "MnSn5Cl12", "space_group": "C2/m", "property": "orbital make-up of the electronic states", "method": {"name": "r²SCAN+U+rVV10 (U = 1.7 eV on Mn), with Löwdin's projections of the states", "program": "our DFT code", "known_error": "In our tests on eleven compounds of Cr to Ni, VASP's U, which acts on other orbitals than our DFT code's, gave the d states 1 to 9 points more of the valence edge, in one made the lowest empty state another band's, and moved the d states' centre up by up to 0.4 eV and the anion's p down by up to 0.6 in the five where those were compared, while another choice of orbitals often changes a share by 10 to 60% of itself."}, "notes": ["Our DFT code projects the states on free atoms' orbitals, made orthogonal by Löwdin's method, and our own script averages over energy, so counts and shares are approximate.", "A shell's centre is the mean energy of the middle 80% of its filled states, over all its element's atoms, and its marks are the means around their 10% and 90% points. Its count includes its share of the bonds, so a formally empty shell has one too.", "Energies are from the valence-band top, and states are counted down to −12 eV, or −17 for Sn 5s, Sn 5p and Cl 3p. A shell may have gaps between its marks, so its centre is a mean and needn't be a level. Weight in a distant band can pull a mark far out, and the centre too.", "The U lowers the filled states of the shell that it acts on and raises the empty ones, so these figures depend on its size.", "The shares of the highest filled and the lowest empty state are means over any states that are degenerate with them. Those within 0.3 eV can differ, since a flatter band nearby can outweigh that state.", "The rest of the states lies in shells that aren't named, such as most elements' outer s, or in no orbital, as between the atoms. Most metals' empty p shells aren't projected on, so their neighbours' counts and shares take in part of that weight.", "These states are calculated without spin–orbit coupling, which would split Sn 5p.", "The remaining notes are on the crystal's structure and ground state.", "In our tests on five chlorides and bromides, the gap in r²SCAN with a U was up to 1.5 eV too narrow.", "r²SCAN+U+rVV10 can choose the wrong magnetic order, or give one to a crystal that really has none."], "caution": "The crystal's structure or ground state is in some doubt; see the notes after the results.", "values": {"filled_shells": {"Mn 3d": {"electrons_per_atom": 5.2, "centre_eV": -3.11, "lower_mark_eV": -4.3, "upper_mark_eV": -1.0}, "Sn 5s": {"electrons_per_atom": 2.0, "centre_eV": -4.53, "lower_mark_eV": -7.0, "upper_mark_eV": -0.2}, "Sn 5p": {"electrons_per_atom": 1.3, "centre_eV": null, "lower_mark_eV": null, "upper_mark_eV": -2.6}, "Cl 3p": {"electrons_per_atom": 5.5, "centre_eV": -2.68, "lower_mark_eV": -4.5, "upper_mark_eV": -0.9}}, "shares_within_0.3_eV_of_the_valence_band_top_percent": {"Cl 3p": 66, "Sn 5s": 32, "Mn 3d": 1, "the rest": 1}, "shares_within_0.3_eV_of_the_conduction_band_bottom_percent": {"Sn 5p": 82, "Cl 3p": 4, "the rest": 14}, "shares_of_the_highest_filled_state_percent": {"Cl 3p": 68, "Sn 5s": 32}, "shares_of_the_lowest_empty_state_percent": {"Sn 5p": 83, "Cl 3p": 1, "the rest": 15}, "other_spins_edge_below_the_valence_band_top_eV": 0.03, "other_spins_edge_above_the_conduction_band_bottom_eV": 0.01, "top_and_bottom_have_opposite_spins": false}, "structure": {"cell": {"a": 7.184, "b": 12.442, "c": 11.612, "beta": 101.93}, "sites": [["Mn", "2a", 0, 0, 0], ["Sn", "2d", 0, 0.5, 0.5], ["Sn", "4g", 0, 0.3333, 0], ["Sn", "4h", 0, 0.1677, 0.5], ["Cl", "4i", 0.1187, 0, 0.3698], ["Cl", "4i", 0.2615, 0, 0.8791], ["Cl", "8j", 0.1916, 0.1509, 0.1219], ["Cl", "8j", 0.1231, 0.3358, 0.3616]], "relaxed_in": "r²SCAN+U+rVV10 (U = 1.7 eV on Mn)", "starting_structure": "a calculated one from the Alexandria database"}, "ground_state": {"method": "r²SCAN+U+rVV10", "program": "our DFT code", "energy_above_hull_meV_per_atom": 88, "magnetic_order": "ferromagnetic", "kind_of_order_is_decided_in_this_method": false}, "notes_on_the_results": {"notes": ["Part of Sn 5p lies far down, among the s bands, which pull its lower mark down to −15.0 eV, and can pull its centre too, which comes out at −5.03 eV, so neither is given as a value.", "The remaining notes are on the crystal's structure and ground state.", "The magnetic order is undecided, since the lowest states are too close to rank with confidence. The spins lie 7.2 Å or more apart and hardly couple, so they would be paramagnetic at all but the lowest temperatures."]}, "run_times": {"this_property": ["Our DFT code, r²SCAN+U+rVV10 single point with density of states (18 atoms, 48 k-points, 405-point k-mesh for the density of states, spin-polarised): 2.5 min on 16 vCPUs (Intel Xeon)."]}}